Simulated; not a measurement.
{"formula": "YbPd5Ga2", "space_group": "I4/mmm", "property": "plasma frequency and Fermi velocity", "method": {"name": "r²SCAN", "program": "The DFT code and BoltzTraP2 26.3.1", "known_error": "In our tests on 28 metals, its plasma frequencies missed the measured ones by 13% in the median and were mostly too high, most of all in the magnets Fe and FeSn, at 1.7 and 2.6 times the measured."}, "notes": ["BoltzTraP2 interpolated the bands from 9729 irreducible k-points. The sums over the Fermi surface are at 300 K, without spin–orbit coupling. The plasma frequency is Drude's, unscreened. All electrons are taken to have one mean free path λ, which isn't calculated. Correlations that make electrons heavier are left out.", "These are the figures of the magnetic order that is given, and can change much with that order.", "The remaining notes are on the crystal's structure and ground state.", "r²SCAN binds trivalent Yb too weakly, by about 0.6 eV for each Yb atom beyond its usual error, and divalent YbCl₂ by 0.4, in our tests against measurement. It also puts Yb's filled 4f levels too high, which narrows the gap of a compound of divalent Yb or closes it.", "r²SCAN can give a metal moments that are too large, or that the real one lacks, and can choose the wrong order."], "caution": "The crystal's structure or ground state is in some doubt; see the notes after the results.", "structure": {"cell": {"a": 4.127, "c": 14.804}, "sites": [["Yb", "2a", 0, 0, 0], ["Pd", "2b", 0, 0, 0.5], ["Pd", "8g", 0, 0.5, 0.1437], ["Ga", "4e", 0, 0, 0.2536]], "relaxed_in": "r²SCAN", "starting_structure": "a guess, made by putting other elements into another crystal's structure, and relaxing or resizing it with learned potentials"}, "values": {"plasma_frequency_eV": 3.62, "rms_fermi_velocity_1e5_m_per_s": 2.58, "resistivity_times_mean_free_path_1e-16_ohm_m2": 15.9, "lowest_plasma_frequency_eV": 3.26, "highest_plasma_frequency_eV": 3.79, "resistivity_times_mean_free_path_along_best_axis_1e-16_ohm_m2": 15.2, "resistivity_times_mean_free_path_along_worst_axis_1e-16_ohm_m2": 17.4}, "ground_state": {"method": "r²SCAN", "program": "dft", "energy_above_hull_meV_per_atom": 20, "magnetic_order": "antiferromagnetic", "kind_of_order_is_decided_in_this_method": false}, "notes_on_the_results": {"notes": ["The plasma frequency is 3.79 eV in the ab plane and 3.26 along c, with a root mean square of 3.62. On their own k-mesh, these sums have 1.19 states per eV and atom at the Fermi level.", "The resistivity times λ is 15.2 × 10⁻¹⁶ Ω m² in the ab plane and 17.4 along c, with a harmonic mean of 15.9.", "The remaining notes are on the crystal's structure and ground state.", "The magnetic order is undecided, since the lowest states are too close to rank with confidence."]}, "run_times": {"this_property": ["r²SCAN single point with band energies, 65 runs (16 atoms, 392 k-points, spin-polarised): from 41 s (bands at 44 k-points) to 3.2 min (bands at 314 k-points) on 16 vCPUs, summing to 1.9 h.", "BoltzTraP2, band interpolation and Boltzmann transport, 5 runs (16 atoms, 16 bands): from 6 s (44 irreducible k-points) to 18 s (1,360 irreducible k-points) on 4 vCPUs (AMD EPYC), summing to 51 s.", "BoltzTraP2, band interpolation and Boltzmann transport, 2 runs (16 atoms, 16 bands): 81 s (3,588 irreducible k-points) and 5.0 min (9,729 irreducible k-points) on 32 vCPUs (AMD EPYC).", "Together these used 33 vCPU-hours."]}}